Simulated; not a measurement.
{"material": "amorphous SiO₂/largely crystalline HfO₂ with an oxide layer of 50% Lu and 50% Nb, at 3.6×10¹⁴ cations/cm²", "family": "thinner and thicker dipole layers between amorphous silica and largely crystalline hafnia", "design": {"dopant": "Lu", "codopant": "Nb", "share": 50, "cations": 4}, "added_cations_1e14_per_cm2": {"Lu": 1.81, "Nb": 1.81}, "method": "Learned potentials made this structure. NEP89 quenched the two films, and PET-MAD relaxed them, and then, with every mass set to 25 u, melted the middle of the stack at 5000 K, held it at 3200 K for 4.5 ps, cooled it to 1400 K in 9 ps and then to 100 K, and relaxed it. r²SCAN at 500 eV (PAW, Γ point, dipole correction) then relaxed it for up to 12 steps, towards 0.12 eV/Å. Atoms tagged 0 stayed where the potentials put them, and those tagged 2 moved as one body. The undoped stacks' and crystalline oxides' values were calculated beforehand in the DFT code, with the same PAW files. A threshold shift is the vacuum step of a blank, which is the same stack with a layer of HfO₂, less this stack's. The blank's layer has as many cations as this one. What HSE06 adds to the blank is taken from a blank with eight. No cell was tested for whether bonds still join the silica to the hafnia.", "check_against_measurements": "At this dose the method failed its check. With La, Al and Y, mean shifts from the blank were 0.165 V off, where predicting no shift gives 0.166, though the three came out in the measured order. From the stack with no layer, which wasn't the check's zero, they were 0.05 V off. The measured values were interpolated or scaled from other doses, and the other elements and quantities are unchecked at this one. No measured shift was compared for Lu. No measured shift was compared for Nb.", "limits": "There is no silicon channel, gate metal or fixed charge, and the layer was put at the interface by hand. The potentials have no explicit long-range electrostatics. PET-MAD's energies favour large dipoles more than r²SCAN's do, so it probably exaggerates differences between layers. The slab's free faces can set its gap. The melt's height is fixed by an assumed volume for each oxide, which the added thickness mostly repeats.", "note": "This is one small glass. Its step scatters from glass to glass by 0.6 to 1.2 V, depending on the layer, so only the mean of many is a prediction. A state's shares are as the DFT code divides it among the atoms, and another division would give other shares.", "zero_of_the_shifts": "The blank only adds HfO₂ to HfO₂, which should shift nothing, yet its vacuum step lies 0.21 ± 0.05 V from that of the stack with no layer, for an unknown cause. So the zero of these shifts is unsure by about that much, and those from the blank were mostly more negative than the measured ones. This layer's mean shift is negative from the blank and positive from the stack with no layer, so the calculation doesn't show which way it moves a threshold.", "threshold_shift_of_all_cells_V": {"mean": -0.045, "standard_error": 0.076, "cells": 127, "mean_from_the_stack_with_no_layer": 0.175}, "r2SCAN": {"vacuum_step_hafnia_less_silica_eV": -0.978, "slab_gap_eV": 3.897, "highest_filled_state_shares": {"O": 0.95, "Si": 0.0, "Hf": 0.03, "Lu": 0.01, "Nb": 0.01}, "lowest_empty_state_shares": {"O": 0.31, "Si": 0.0, "Hf": 0.11, "Lu": 0.0, "Nb": 0.57}, "threshold_shift_V": 0.019, "largest_force_left_eV_per_angstrom": 0.174, "dopants": {"Lu": {"effective_coordination_number": 5.36, "oxygen_bond_angstrom": 2.239, "share_of_its_oxygens_on_Si": 0.58, "share_of_its_oxygens_on_Hf": 0.42}, "Nb": {"effective_coordination_number": 4.4, "oxygen_bond_angstrom": 1.924, "share_of_its_oxygens_on_Si": 0.1, "share_of_its_oxygens_on_Hf": 0.7}}, "Si_O_Si_bridges": 45, "oxygens_on_one_Si": 6, "O_O_bonds": 0}, "structure_from_the_learned_potentials": {"cell_angstrom": [10.5, 10.5, 28.0], "elements": "O O O Si O O Si Si O O O O O O Si O O Si Si O O O Si O O Si Si Si Si O O O Si Si O O O O O O O O O Si O Si O O O O O O Si Si Si O Si O Si O Si O O Si O Si Si O O O O O O O Hf O O O Hf O O O Hf O O O O Hf Hf Hf O Hf Hf Hf O Hf Hf O Hf O Hf Hf O O O Hf Hf O O O O O Hf O O O Hf O O O Hf Hf O Hf O Hf Hf O O O O O O O O O Hf O O O O O O O Lu O O O O O Nb O O O Lu Nb", "tags": "001010111011001110000110000011110101011110001100110011000111111100001100212122211211121222112121112111212212211112122212222121111112221122221212111111111111", "positions_angstrom": [[1.993, 1.491, 8.888], [4.124, 2.274, 7.491], [2.334, 8.72, 12.236], [9.264, 4.665, 5.966], [8.232, 0.08, 13.083], [5.684, 2.677, 5.459], [5.102, 8.934, 9.141], [3.902, 4.517, 10.833], [8.193, 0.734, 10.43], [8.797, 4.752, 7.521], [8.777, 8.772, 9.943], [0.901, 5.722, 9.655], [2.145, 7.383, 7.951], [10.11, 0.345, 8.643], [5.905, 6.177, 9.32], [10.291, 9.223, 12.266], [3.563, 3.339, 9.802], [0.971, 0.713, 7.88], [4.201, 2.12, 5.885], [4.209, 0.537, 5.523], [8.827, 8.846, 5.976], [5.062, 4.093, 11.904], [8.716, 10.261, 9.246], [0.707, 1.694, 6.597], [6.186, 9.282, 5.956], [2.077, 8.446, 6.718], [9.853, 7.606, 6.286], [4.667, 9.713, 6.344], [5.503, 2.821, 12.958], [5.532, 7.502, 8.423], [8.074, 5.007, 12.232], [6.557, 4.853, 8.687], [0.854, 7.152, 8.915], [8.947, 3.888, 11.533], [7.365, 2.613, 7.59], [4.508, 5.769, 10.03], [4.688, 10.034, 7.932], [3.951, 8.641, 10.263], [0.662, 6.7, 12.097], [0.916, 8.301, 10.052], [2.596, 0.705, 14.779], [10.065, 7.369, 7.912], [2.804, 2.816, 5.312], [7.881, 3.848, 8.508], [6.371, 1.726, 12.121], [7.907, 1.214, 11.966], [1.689, 9.894, 7.323], [1.978, 3.761, 7.589], [0.048, 4.177, 11.594], [6.934, 6.749, 10.464], [3.549, 8.567, 6.043], [7.71, 10.076, 7.979], [3.91, 8.579, 11.901], [1.031, 5.371, 11.248], [2.926, 2.761, 8.458], [8.186, 3.61, 5.293], [1.425, 3.113, 6.204], [6.32, 9.272, 10.204], [8.951, 9.128, 13.18], [7.836, 8.168, 12.368], [7.479, 8.248, 10.763], [8.873, 2.451, 12.271], [5.546, 0.957, 15.364], [0.912, 8.251, 11.671], [9.304, 6.249, 5.55], [7.235, 2.443, 5.968], [7.643, 9.903, 6.369], [7.726, 0.898, 5.677], [8.535, 3.595, 9.941], [4.132, 2.135, 13.459], [0.268, 4.088, 5.633], [0.856, 7.983, 5.734], [8.295, 4.863, 22.654], [7.069, 1.601, 18.294], [1.751, 3.11, 22.278], [9.403, 8.616, 14.632], [8.293, 1.364, 22.65], [0.28, 10.112, 20.893], [9.666, 8.361, 21.179], [1.64, 1.294, 18.955], [4.107, 8.329, 18.992], [0.278, 3.113, 20.891], [3.606, 6.907, 14.664], [1.57, 4.729, 18.375], [9.374, 4.91, 19.083], [3.003, 10.118, 20.695], [4.109, 4.911, 18.907], [1.752, 10.112, 22.28], [1.752, 6.61, 22.274], [7.003, 6.611, 22.282], [6.271, 3.689, 14.047], [2.928, 3.082, 18.506], [4.418, 8.363, 21.177], [0.332, 1.292, 17.423], [3.046, 8.363, 22.646], [8.232, 10.201, 18.458], [5.066, 8.437, 17.17], [1.305, 9.986, 16.977], [6.999, 3.111, 22.279], [0.819, 4.476, 15.355], [8.148, 6.479, 18.458], [8.306, 3.155, 18.599], [0.603, 1.362, 22.706], [4.452, 7.23, 12.722], [3.046, 4.861, 22.645], [9.666, 1.362, 21.179], [5.366, 1.22, 17.34], [5.855, 8.365, 22.707], [5.528, 3.11, 20.889], [3.389, 4.998, 14.596], [9.484, 1.348, 19.072], [9.08, 6.046, 16.726], [2.56, 9.955, 18.679], [3.004, 6.613, 20.691], [4.431, 3.18, 16.895], [5.53, 6.613, 20.892], [4.413, 1.361, 21.179], [0.605, 4.864, 22.704], [5.664, 6.168, 15.274], [8.254, 10.112, 20.696], [7.001, 10.112, 22.279], [9.664, 4.862, 21.179], [8.296, 8.362, 22.652], [5.29, 5.164, 17.017], [0.605, 8.359, 22.705], [2.497, 6.634, 18.599], [0.406, 8.445, 16.012], [4.587, 9.868, 12.614], [1.854, 7.88, 14.888], [1.868, 2.524, 16.815], [3.733, 6.719, 16.912], [8.252, 6.612, 20.696], [0.28, 6.611, 20.885], [5.854, 4.861, 22.704], [4.258, 1.538, 19.05], [0.936, 6.81, 17.132], [4.417, 4.861, 21.175], [5.852, 1.361, 22.705], [2.999, 3.107, 20.692], [3.045, 1.363, 22.654], [9.368, 10.419, 16.9], [8.25, 3.115, 20.695], [8.926, 8.309, 18.854], [5.532, 10.113, 20.886], [6.352, 5.608, 13.227], [3.975, 10.223, 17.246], [9.709, 3.098, 17.143], [6.498, 9.774, 17.566], [1.561, 8.316, 19.083], [2.549, 4.926, 11.606], [0.149, 4.944, 16.923], [6.97, 4.49, 17.939], [4.562, 8.783, 15.184], [6.293, 6.926, 17.852], [2.728, 3.089, 14.942], [4.221, 0.108, 14.361]]}, "structure_after_r2SCAN": {"cell_angstrom": [10.5, 10.5, 28.0], "elements": "O O O Si O O Si Si O O O O O O Si O O Si Si O O O Si O O Si Si Si Si O O O Si Si O O O O O O O O O Si O Si O O O O O O Si Si Si O Si O Si O Si O O Si O Si Si O O O O O O O Hf O O O Hf O O O Hf O O O O Hf Hf Hf O Hf Hf Hf O Hf Hf O Hf O Hf Hf O O O Hf Hf O O O O O Hf O O O Hf O O O Hf Hf O Hf O Hf Hf O O O O O O O O O Hf O O O O O O O Lu O O O O O Nb O O O Lu Nb", "tags": "001010111011001110000110000011110101011110001100110011000111111100001100212122211211121222112121112111212212211112122212222121111112221122221212111111111111", "positions_angstrom": [[1.993, 1.491, 8.888], [4.124, 2.274, 7.491], [2.316, 8.441, 12.194], [9.264, 4.665, 5.966], [8.075, 0.033, 12.96], [5.684, 2.677, 5.459], [5.043, 8.894, 9.049], [3.915, 4.586, 10.747], [8.093, 0.77, 10.384], [8.797, 4.752, 7.521], [8.693, 8.795, 9.941], [0.936, 5.701, 9.606], [2.145, 7.383, 7.951], [10.11, 0.345, 8.643], [5.849, 6.157, 9.21], [10.184, 9.147, 12.289], [3.525, 3.337, 9.822], [0.971, 0.713, 7.88], [4.201, 2.12, 5.885], [4.209, 0.537, 5.523], [8.827, 8.846, 5.976], [5.19, 4.335, 11.725], [8.696, 10.296, 9.244], [0.707, 1.694, 6.597], [6.186, 9.282, 5.956], [2.077, 8.446, 6.718], [9.853, 7.606, 6.286], [4.667, 9.713, 6.344], [5.469, 3.091, 12.903], [5.567, 7.503, 8.317], [8.135, 4.941, 12.2], [6.547, 4.835, 8.644], [0.854, 7.152, 8.915], [9.0, 3.822, 11.507], [7.365, 2.613, 7.59], [4.381, 5.78, 9.773], [4.688, 10.034, 7.932], [3.751, 8.631, 9.981], [0.53, 6.608, 12.045], [0.83, 8.28, 10.071], [2.26, 1.012, 13.954], [10.065, 7.369, 7.912], [2.804, 2.816, 5.312], [7.881, 3.848, 8.508], [6.471, 2.053, 12.133], [7.874, 1.27, 11.934], [1.689, 9.894, 7.323], [1.978, 3.761, 7.589], [0.121, 4.066, 11.477], [6.846, 6.709, 10.409], [3.549, 8.567, 6.043], [7.71, 10.076, 7.979], [3.849, 8.621, 11.602], [1.019, 5.334, 11.184], [2.926, 2.761, 8.458], [8.186, 3.61, 5.293], [1.425, 3.113, 6.204], [6.179, 9.222, 10.189], [8.771, 9.074, 13.119], [7.677, 8.097, 12.285], [7.374, 8.231, 10.679], [9.012, 2.368, 12.235], [5.456, 1.142, 14.562], [0.793, 8.172, 11.688], [9.304, 6.249, 5.55], [7.235, 2.443, 5.968], [7.643, 9.903, 6.369], [7.726, 0.898, 5.677], [8.547, 3.563, 9.922], [3.997, 2.442, 12.973], [0.268, 4.088, 5.633], [0.856, 7.983, 5.734], [8.022, 4.957, 21.766], [6.832, 1.601, 17.6], [1.477, 3.204, 21.39], [9.041, 8.452, 14.538], [8.019, 1.458, 21.762], [0.006, 10.206, 20.005], [9.392, 8.455, 20.291], [1.426, 1.475, 18.092], [3.95, 8.604, 18.114], [0.004, 3.207, 20.003], [3.14, 7.09, 14.066], [1.288, 4.741, 17.579], [9.081, 4.95, 18.218], [2.729, 10.212, 19.807], [3.821, 4.989, 18.02], [1.478, 10.205, 21.392], [1.478, 6.704, 21.386], [6.729, 6.705, 21.394], [5.978, 4.086, 14.088], [2.661, 3.188, 17.642], [4.144, 8.457, 20.289], [0.099, 1.449, 16.596], [2.772, 8.457, 21.758], [7.982, 10.28, 17.628], [4.95, 8.397, 16.311], [1.202, 10.32, 16.107], [6.725, 3.204, 21.391], [0.582, 4.776, 14.391], [7.915, 6.526, 17.545], [7.995, 3.242, 17.71], [0.329, 1.456, 21.818], [4.517, 7.286, 12.252], [2.772, 4.954, 21.757], [9.392, 1.455, 20.291], [5.191, 1.364, 16.53], [5.581, 8.459, 21.819], [5.254, 3.204, 20.001], [3.406, 5.102, 14.418], [9.247, 1.459, 18.209], [8.71, 5.875, 15.804], [2.496, 10.192, 17.715], [2.731, 6.707, 19.803], [4.15, 3.126, 16.162], [5.256, 6.707, 20.004], [4.139, 1.454, 20.291], [0.331, 4.958, 21.816], [5.476, 6.728, 14.756], [7.98, 10.206, 19.808], [6.727, 10.205, 21.391], [9.39, 4.956, 20.291], [8.022, 8.455, 21.764], [4.957, 5.152, 16.032], [0.331, 8.453, 21.817], [2.162, 6.639, 17.762], [0.108, 8.604, 15.886], [4.298, 10.08, 12.128], [1.414, 7.916, 14.593], [1.477, 2.828, 15.938], [3.404, 6.875, 16.195], [7.979, 6.705, 19.808], [0.006, 6.705, 19.997], [5.58, 4.955, 21.816], [3.966, 1.46, 18.192], [0.394, 6.71, 16.655], [4.143, 4.955, 20.287], [5.578, 1.455, 21.817], [2.725, 3.201, 19.804], [2.771, 1.457, 21.766], [9.236, 10.452, 16.153], [7.976, 3.209, 19.807], [8.778, 8.36, 17.896], [5.258, 10.206, 19.998], [6.402, 5.984, 12.924], [3.806, 10.431, 16.137], [9.348, 3.142, 16.207], [6.316, 9.816, 16.666], [1.342, 8.531, 17.844], [2.567, 4.976, 11.606], [-0.155, 4.909, 16.021], [6.625, 4.449, 17.022], [4.116, 8.845, 14.41], [6.035, 6.928, 17.192], [2.298, 3.328, 14.05], [3.898, 0.293, 13.886]]}, "run_times": ["melt and quench of 2 cells with the learned potential PET-MAD, 64 runs (156 atoms): 2,317 to 8,830 s each on 4 vCPUs (AMD EPYC, Intel Xeon).", "r²SCAN relaxation, 128 runs (156 atoms): 82 to 700 s each on 16 vCPUs (AMD EPYC, Intel Xeon).", "HSE06 single point, 4 runs (156 atoms): 394 to 645 s each on 16 vCPUs (AMD EPYC, Intel Xeon)."]}